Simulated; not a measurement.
{"formula": "Nb2CAs", "space_group": "P6_3/mmc", "property": "phonon-limited electrical resistivity", "method": {"name": "Harmonic phonons and their coupling to the electrons by linear response in r²SCAN, without spin–orbit coupling, and then the Boltzmann equation, whose result our own script scales to the converged plasma energy", "program": "dft", "known_error": "In our tests it gave 0.35 to 1.6 times the measured resistivities of 37 compounds, and typically 0.85 times."}, "notes": ["The mesh of phonons stands for a supercell 12 Å wide. The electrons' smearing of 0.4 eV, with which the phonons were calculated, can hide a weak charge-density wave. For the sums over the Fermi surface, the phonons and their coupling were interpolated onto a much denser mesh.", "The resistivity that is given without an axis is the inverse of the conductivity's mean over directions, the mean free path is a mean too, and the plasma energy a root mean square.", "In our tests on 20 superconductors, λ in r²SCAN was typically 1.5 times the value inferred from experiment."], "caution": "Some of these results are doubtful; see the notes after them.", "structure": {"cell": {"a": 3.344, "c": 11.877}, "sites": [["Nb", "4f", "1/3", "2/3", 0.5944], ["C", "2a", 0, 0, 0], ["As", "2c", "1/3", "2/3", 0.25]], "relaxed_in": "r²SCAN", "starting_structure": "a calculated one from the Materials Project"}, "values": {"resistivity_300K_microohm_cm": 18, "resistivity_by_axis_300K_microohm_cm": {"a": 20, "c": 15}, "resistivity_rise_300K_percent_per_K": 0.41, "resistivity_77K_microohm_cm": 1.8, "resistivity_of_8nm_wire_along_best_of_three_axes_300K_microohm_cm": 26, "current_weighted_mean_free_path_300K_nm": 7.3, "drude_lifetime_300K_fs": 10, "electronic_thermal_conductivity_by_wiedemann_franz_300K_W_per_m_K": 41, "plasma_energy_eV": 5.1, "plasma_energy_by_axis_eV": {"a": 4.9, "c": 5.6}, "root_mean_square_fermi_speed_1e6_m_per_s": 0.66, "states_of_both_spins_at_fermi_level_per_eV_per_atom": 0.33, "electron_phonon_coupling_lambda": 0.44, "transport_electron_phonon_coupling": 0.46, "phonon_energy_below_which_half_of_the_transport_coupling_lies_meV": 24, "phonon_energy_below_which_half_of_the_resistivity_at_77K_lies_meV": 20}, "measured": ["Measured: resistivity 130 μΩ cm (211 MAX phase, 300 K)."], "ground_state": {"method": "r²SCAN", "program": "dft", "energy_above_hull_meV_per_atom": 0, "magnetic_order": "none"}, "notes_on_the_results": {"notes": ["In μΩ cm, the resistivity is 1207 times the transport coupling, λ_tr, over the square of the plasma energy in eV, times 0.88 for how fully 300 K excites the phonons, and times 0.99 for the rest: the current favours the states that scatter least, and the bands change within kT of the Fermi level. The rise with temperature and the value at 77 K are by Ziman's formula, which at 77 K lay 10 to 80% above the full Boltzmann equation in our tests.", "The wire is a square one along c, the best of three directions at right angles, whose walls scatter every electron diffusely. Wires in other directions may differ: in our two tests on cubic metals, they gave up to 7% more in NiAl, and about twice as much in ReO₃.", "The mean free path isn't scaled to the converged plasma energy, and its convergence with the mesh for the Fermi surface wasn't checked. With an eighth of the points on the mesh for the Fermi surface, the resistivity comes out within 1%, and the wire's differs by under 1%. The full mesh's density of states is within 3% of the converged one. The phonons' own mesh wasn't refined. At q = (0, 0, 0.5) and q = (0.5, 0, 0.5) in the reciprocal axes of the cell that is given, where a distortion would double the primitive cell, the phonons are merely interpolated, so an instability there could be missed."]}, "run_times": {"this_property": ["r²SCAN single point, 2 runs (8 atoms): 7 s (98 k-points) and 15 s (1,125 k-points) on 4 vCPUs (Intel Xeon).", "r²SCAN relaxation (8 atoms, 484 k-points, 4 steps): 7 s on 4 vCPUs (Intel Xeon 6975P-C).", "r²SCAN DFPT electron–phonon coupling with its ground state, Boltzmann resistivity and Eliashberg equations (8 atoms, 432 k-points, 16-point q-mesh, 8,192-point fine k- and q-mesh): 17 min on 60 vCPUs (Intel Xeon).", "Together these used 17 vCPU-hours."]}}